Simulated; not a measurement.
{"formula": "Ba2Mn(AsO4)2", "space_group": "P-1", "property": "effective masses", "method": {"name": "r²SCAN+U without spin–orbit coupling or phonons, as the bare bands' conductivity masses, averaged over each edge's carriers at 300 K", "program": "The DFT code and BoltzTraP2 26.3.1"}, "notes": ["A carrier's mass is the harmonic mean over directions.", "The distance to the next band is the least at one k-point, among the states within 0.1 eV of the edge.", "The moments are held in their order, which a real crystal may have lost at 300 K. Another order, even of nearly the same energy, can halve or double a heavy mass.", "Values are capped at 50 mₑ. A heavier mass is only rough, and the interpolation's noise can make it far too light.", "These masses can depend strongly on the U, and with the same U two codes differed by a quarter in one of our tests. Real carriers in such a crystal may hop as small polarons, which are left out.", "The remaining notes are on the crystal's structure and ground state.", "In our tests on oxides of divalent Mn or Ni, the gap in r²SCAN with a U was mostly too narrow, by up to 1.8 eV.", "r²SCAN+U can choose the wrong magnetic order, or give one to a crystal that really has none."], "caution": "Some of these results are doubtful; see the notes after them.", "values": {"electron_mass_mₑ": 0.48, "electron_masses_by_direction_mₑ": {"at 10° from [110]": 0.41, "at 3° from [1−10]": 0.52, "at 9° from the normal to the ab plane": 0.54}, "electron_density_of_states_mass_mₑ": 0.48, "effective_density_of_conduction_states_at_300_K_per_cm3": 8.3e+18, "distance_to_the_next_conduction_band_of_its_spin_eV": 1.12, "hole_mass_mₑ": 34, "hole_masses_by_direction_mₑ": {"at 8° from [1−10]": 14, "at 18° from c": "over 50", "at 22° from [11−1]": "over 50"}, "hole_density_of_states_mass_mₑ": 17, "effective_density_of_valence_states_at_300_K_per_cm3": 1.7e+21, "distance_to_the_next_valence_band_of_its_spin_eV": 1.13}, "structure": {"cell": {"a": 5.287, "b": 5.771, "c": 7.242, "alpha": 75.2, "beta": 83.93, "gamma": 76.63}, "sites": [["Ba", "2i", 0.2375, 0.518, 0.6932], ["Mn", "1a", 0, 0, 0], ["As", "2i", 0.3624, 0.106, 0.245], ["O", "2i", 0.1726, 0.2658, 0.0564], ["O", "2i", 0.2783, 0.2761, 0.4086], ["O", "2i", 0.2904, 0.825, 0.2999], ["O", "2i", 0.319, 0.8994, 0.8173]], "relaxed_in": "r²SCAN+U (U = 1.7 eV on Mn)", "starting_structure": "a calculated one from the Open Quantum Materials Database"}, "ground_state": {"method": "r²SCAN+U", "program": "dft", "energy_above_hull_meV_per_atom": 65, "magnetic_order": "antiferromagnetic"}, "notes_on_the_results": {"notes": ["Holes: 14.3 mₑ at 8° from [1−10], 82 at 18° from c and 150 at 22° from [11−1], with a harmonic mean of 33.7. Their density-of-states mass, with all bands and valleys, is 16.8 mₑ. At the edge's own wavevector, the next band of its spin lies 1.27 eV lower. Among the states within 0.1 eV of the edge, that vertical distance falls to about 1.13 eV.", "The magnetic cell is twice as large as the crystal's primitive cell. That folds the bands, so the next band can be the same one, brought from another wavevector.", "The remaining notes are on the crystal's structure and ground state.", "Another structure of this formula, one from the Materials Project in space group P2_1/c, lies 59 meV per atom below the crystal."], "on_the_method": {"known_error": "We have no test on magnets or on bands as narrow as its holes', whose masses depend strongly on the functional and the U, and whose real carriers often hop as small polarons."}}, "run_times": {"this_property": ["r²SCAN+U single point with band energies, 5 runs (26 atoms, 112 k-points, spin-polarised): from 48 s (bands at 71 k-points) to 2.2 min (bands at 320 k-points) on 16 vCPUs (AMD EPYC), summing to 7.5 min.", "BoltzTraP2, band interpolation and Boltzmann transport (26 atoms, 4 bands, 392 irreducible k-points): 6 s on 4 vCPUs (AMD EPYC).", "Together these used 2.0 vCPU-hours."]}}